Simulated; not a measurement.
{"formula": "YNiRhIn", "space_group": "F-43m", "property": "plasma frequency and Fermi velocity", "method": {"name": "r²SCAN", "program": "The DFT code and BoltzTraP2 26.3.1", "known_error": "In our tests on 28 metals, its plasma frequencies missed the measured ones by 13% in the median and were mostly too high, most of all in the magnets Fe and FeSn, at 1.7 and 2.6 times the measured."}, "notes": ["BoltzTraP2 interpolated the bands from 104 irreducible k-points. The sums over the Fermi surface are at 300 K, without spin–orbit coupling. The plasma frequency is Drude's, unscreened. All electrons are taken to have one mean free path λ, which isn't calculated. Correlations that make electrons heavier are left out.", "These are the figures of the magnetic order that is given, and can change much with that order."], "caution": "The crystal's structure or ground state is in some doubt; see the notes after the results.", "structure": {"cell": {"a": 6.556}, "sites": [["Y", "4a", 0, 0, 0], ["Ni", "4c", 0.25, 0.25, 0.25], ["Rh", "4d", 0.75, 0.75, 0.75], ["In", "4b", 0.5, 0.5, 0.5]], "relaxed_in": "r²SCAN", "starting_structure": "a calculated one from the Open Quantum Materials Database"}, "values": {"plasma_frequency_eV": 5.05, "rms_fermi_velocity_1e5_m_per_s": 4.4, "resistivity_times_mean_free_path_1e-16_ohm_m2": 10.0, "spin_polarisation_of_current_percent": 35}, "ground_state": {"method": "r²SCAN", "program": "dft", "energy_above_hull_meV_per_atom": 114, "magnetic_order": "ferromagnetic", "kind_of_order_is_decided_in_this_method": false}, "notes_on_the_results": {"notes": ["The mean plasma frequency is 4.14 eV for the majority spin and 2.89 eV for the minority spin, which add in squares. In these sums the two spins have 0.28 and 0.61 states per eV and atom, with root-mean-square velocities of 6.44 and 3.04 × 10⁵ m/s. With one relaxation time, the current's spin polarisation is 35%, in favour of the majority spin.", "The remaining notes are on the crystal's structure and ground state.", "The magnetic order is undecided, since the lowest states are too close to rank with confidence. DFT often gives a metal weak moments that the real one lacks, so this one's may not be real."]}, "run_times": {"this_property": ["r²SCAN single point with band energies, 2 runs (4 atoms, 14×14×14 k-mesh, spin-polarised): 40 s (bands at 45 k-points) and 46 s (bands at 104 k-points) on 4 vCPUs (Intel Xeon).", "r²SCAN single point with band energies (4 atoms, 14×14×14 k-mesh, bands at 320 k-points, spin-polarised): 11 s on 16 vCPUs (AMD EPYC).", "BoltzTraP2, band interpolation and Boltzmann transport, 2 runs (4 atoms, 8 bands): 15 s (104 irreducible k-points) and 16 s (45 irreducible k-points) on 4 vCPUs (Intel Xeon).", "Together these used 11 vCPU-minutes."]}}